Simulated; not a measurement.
{"formula": "Sc6NiTe2", "space_group": "P-62m", "property": "electron–phonon coupling and superconductivity", "method": {"name": "An attempt at harmonic phonons and their coupling to the electrons by linear response in r²SCAN, without spin–orbit coupling, and then at the isotropic Eliashberg equations, with an assumed μ* of 0.13, the conventional value (arXiv:cond-mat/9604124), which we take at the phonons' root mean square energy", "program": "dft", "known_error": "In our tests on 39 superconductors it gave 0.3 to 5.5 times the measured transition temperature, and typically 1.3 times, on 20 its λ was typically 1.5 times the value inferred from experiment, and a few metals that hardly superconduct, or don't, got transitions of up to 12 K."}, "notes": ["The DFT code relaxed the crystal again in r²SCAN, where its volume is the same. Linear response gave its harmonic phonons and their coupling to the electrons, on a mesh that stands for a supercell 11 Å wide. The electrons' smearing of 0.4 eV, with which the phonons were calculated, can hide a weak charge-density wave. For the sums over the Fermi surface, the phonons and their coupling were interpolated onto a much denser mesh.", "Spin fluctuations are left out, and if they are strong here they would lower the transition, or remove it."], "caution": "Some of these results are doubtful; see the notes after them.", "structure": {"cell": {"a": 7.75, "c": 3.747}, "sites": [["Sc", "3f", 0.3918, 0, 0], ["Sc", "3g", 0.7632, 0, 0.5], ["Ni", "1a", 0, 0, 0], ["Te", "2d", "1/3", "2/3", 0.5]], "relaxed_in": "r²SCAN", "starting_structure": "a calculated one from the Materials Project"}, "values": {"electron_phonon_coupling_lambda": null, "superconducting_temperature_K": null}, "measured": ["The measured superconducting critical temperature is 2.7 K, by resistivity, magnetisation and heat capacity, on a polycrystal (Shinoda et al., arXiv:2304.01444, 2023).", "The measured Sommerfeld coefficient is 60 mJ/K² per mole of formula units, from 1.9 to 3 K, from the heat capacity, on a polycrystal (Shinoda et al., arXiv:2304.01444, 2023).", "A measured coefficient includes the enhancement of the electrons' mass by phonons and by spin fluctuations."], "ground_state": {"method": "r²SCAN", "program": "dft", "energy_above_hull_meV_per_atom": 0, "magnetic_order": "ferromagnetic", "kind_of_order_is_decided_in_this_method": false}, "notes_on_the_results": {"notes": ["No value is given. The ground state has moments, which a run in PBEsol didn't keep, and this calculation is of the crystal without them.", "The run's numbers follow all the same. They may be far off.", "Coupling: λ = 1.00, with 1.24 states per eV per atom at r²SCAN's Fermi level. The density of states is averaged over much less than 0.1 eV, and a mean over that range differs from it. The phonons that couple have a logarithmic mean of 11.5 meV and a root mean square of 14.9 meV, so λ⟨ω²⟩ = 221 meV². That product goes inversely as the mass of the atoms that move, so it weighs light atoms most, and compares the strength of scattering only between crystals of like masses. The highest phonon is 31.8 meV.", "Phonons under 9.7 meV give half of λ. By wavevector, the 36% of the zone that couples most strongly gives half. The three lowest of the 27 branches give 47%. By the atoms that move, Sc gives 0.50, Ni gives 0.29 and Te gives 0.22.", "Transition: the isotropic Eliashberg equations give 7.7 K with an assumed repulsion of μ* = 0.13 at the phonons' root mean square energy, 9.3 K with 0.10 and 6.3 K with 0.16. McMillan's formula gives 8.0 K, and Allen and Dynes's 8.5 K.", "The anisotropic equations, which let the gap vary over the Fermi surface as it can in a clean crystal, and follow the density of states away from the Fermi level, give 8.0 K. At a quarter of that temperature, the middle 90% of the states at the Fermi level have gaps of 1.01 to 1.62 meV, a spread of 47% of their mean.", "The coupling makes the electrons 1 + λ = 2.00 times as heavy, and with that their heat capacity over the temperature is γ = 52.81 mJ/(mol K²) per formula unit. The bands alone give a plasma energy of E = 2.1 eV and a Fermi speed of v = 0.17 × 10⁶ m/s, in the mean over directions. Without defects, the London penetration depth is then ħc√(1 + λ)/E = 132 nm. Mitrović's fit gives a superconducting gap of Δ = 1.28 meV for the isotropic transition, and so a coherence length of ħv/(πΔ(1 + λ)) = 14.2 nm.", "With an eighth of the points on the mesh for the Fermi surface, λ comes out 1% higher, and the transition within 0.1 K. The full mesh's density of states is within 3% of the converged one. The phonons' own mesh wasn't refined. At q = (0, 0, 0.5) and q = (0.5, 0, 0.5) in the reciprocal axes of the cell that is given, where a distortion would double the primitive cell, the phonons are merely interpolated, so an instability there could be missed.", "The remaining notes are on the crystal's structure and ground state.", "The magnetic order is undecided, since the lowest states are too close to rank with confidence. DFT often gives a metal weak moments that the real one lacks, so this one's may not be real."]}, "run_times": {"this_property": ["r²SCAN single point, 2 runs (9 atoms): 8 s (54 k-points) and 29 s (637 k-points) on 4 vCPUs (AMD EPYC).", "r²SCAN relaxation (9 atoms, 250 k-points, 3 steps): 19 s on 4 vCPUs (AMD EPYC).", "r²SCAN DFPT electron–phonon coupling with its ground state, Boltzmann resistivity and Eliashberg equations (9 atoms, 324 k-points, 12-point q-mesh, 6,144-point fine k- and q-mesh): 1.8 h on 60 vCPUs (Intel Xeon).", "Together these used 106 vCPU-hours."]}}